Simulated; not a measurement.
{"formula": "Y3MgAgAu2Ga2", "space_group": "Amm2", "property": "surface energy and work function", "of": {"face": "(1 0 2)", "terminations": ["MgAg, with Y at 0.56 Å beneath it as cut", "2 Au, with 2 Y at 0.24 Å beneath it as cut"]}, "method": {"name": "r²SCAN on a slab", "program": "dft", "known_error": "In our r²SCAN tests, work functions were 0.2 eV too low on average and up to 0.7 (37 faces of 16 crystals), and five elements' mean surface energies within 21% of measurement; compounds' are untested."}, "notes": ["The surface stress is rough: in our test on one face of a metal, it went from 0.8 to 1.9 N/m with the mesh and the thickness.", "The slab's two sides differ, so its energy and stress are their means, and any pair of numbers is in the order of the terminations.", "The slab is bare and stoichiometric. A learned potential (PET-OMat) chose its cut and starting positions, from which r²SCAN relaxed it, with its middle held. A reconstruction may have been missed, and no other thickness was tried.", "The values leave out spin–orbit coupling."], "values": {"mean_surface_energy_J_per_m2": 1.13, "work_function_eV": [3.75, 3.61], "mean_tensile_surface_stress_averaged_over_directions_N_per_m": 1.1, "outer_atoms_move_out_from_slab_middle_A": [{"Ag": -0.1, "Mg": -0.09}, {"Au": -0.15}]}, "structure": {"cell": {"a": 3.908, "b": 13.086, "c": 7.526}, "sites": [["Y", "2a", 0, 0, 0], ["Y", "4d", 0, 0.2099, 0.392], ["Mg", "2b", 0.5, 0, 0.3504], ["Ag", "2a", 0, 0, 0.6046], ["Au", "4e", 0.5, 0.1639, 0.0986], ["Ga", "4e", 0.5, 0.1293, 0.7177]], "relaxed_in": "r²SCAN", "starting_structure": "a calculated one from the Open Quantum Materials Database", "slab": {"atoms": 36, "thickness_A": 10.8, "surface_cell": {"a": 8.5, "b": 8.5, "gamma": 79.3}}}, "ground_state": {"method": "r²SCAN", "program": "dft", "energy_above_hull_meV_per_atom": 41, "magnetic_order": "none"}, "notes_on_the_results": {"notes": ["The cut breaks 8.5 Y–Au (2.99 to 3.01 Å), 8.5 Y–Ga (3.16 to 3.35 Å), 4.2 Y–Mg (3.28 to 3.39 Å), 2.8 Ag–Ga (2.72 Å), 2.8 Au–Ga (2.90 Å), 2.8 Mg–Ga (3.24 Å), 1.4 Mg–Ag (2.73 Å) and 1.4 Y–Ag (2.98 Å) bonds per nm², for the two new faces together."]}, "run_times": {"this_property": ["The learned potential PET-OMat, first guess at the structure, which DFT may not use (9 atoms): 12 s on 4 vCPUs (AMD EPYC).", "The learned potential PET-OMat, screening and relaxations of candidate slabs, 3 runs (at most 112 atoms): from 50 s (1 face) to 2.7 min (12 faces) on 16 vCPUs, summing to 4.4 min.", "r²SCAN relaxation in a fixed cell, 5 runs (cell with vacuum): from 32 s (18 atoms, 50 k-points, 5 steps) to 2.9 min (36 atoms, 25 k-points, 5 steps) on 16 vCPUs (Intel Xeon), summing to 7.1 min.", "r²SCAN single point, 9 runs: from 44 s (9 atoms, 1,120 k-points) to 2.5 min (18 atoms, 560 k-points) on 16 vCPUs (Intel Xeon), summing to 11 min.", "Together these used 6.1 vCPU-hours.", "These runs were for 5 cuts of its faces together."]}}